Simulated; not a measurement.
{"what": "Modifying a surface, as before an etch: added HF, on a rearranged form of amorphous InGaZnO₄ with OH", "coverage": "4 HF molecules in the cell, which is 3.4 per nm²", "series": "The coverage changes, through 1, 2, 4, 6 and 8 in the cell.", "method": "Plane-wave PAW DFT in our DFT code, with a smooth cutoff centred on 570 eV, a Γ-centred 2×2 mesh, a dipole correction, and Gaussian smearing of 0.02 eV, extrapolated to zero. Slabs and gases were relaxed in r²SCAN+rVV10. RPBE, rev-vdW-DF2 and HSE06 are single points on the r²SCAN+rVV10 structures and lattice, and of those only rev-vdW-DF2 has dispersion. The cell keeps the untreated lattice, so a modified layer can be strained. Energies have no zero-point, thermal or spin–orbit terms, and none is a barrier. Each slab's energy had a search for lower electronic states, spin-polarised ones included (a lighter one in HSE06). Each gas is the lowest of a few shapes, in each functional's own lowest spin, which needn't be the measured ground state.", "starting_surface": "Ga₁₂In₁₂Zn₁₂H₁₄O₅₅, over 116.4 Å². The slab was cut from a glass that the learned potential PET-MAD-S 1.6 quenched from the melt, and that r²SCAN+rVV10 relaxed to zero stress. Its lower part is held, and carries three split water molecules. That potential placed the water, and annealed the slab, and r²SCAN+rVV10 then chose among several forms. This is one patch of 1.2 nm² of one glass, whose sites differ from each other and from other patches'. All that, and any count in its name, describes the surface as it was first made. A further search with nothing added, on learned potentials and then in DFT, found a rearranged form, which is the start here. Its energy against the first, in eV a cell, is -0.44 in r²SCAN+rVV10, -0.20 in RPBE and -0.43 in rev-vdW-DF2. Back bonds broken: 3 Ga–O, 2 In–O and 1 Zn–O. New ones: 2 In–O, 1 Ga–O and 1 Zn–O. A real surface needn't have this form.", "search": "Basin hopping with short anneals, on the learned potentials PET-MAD-XS and PET-MAD-S (1.6), which have no spin, tried 5,811 structures, with the added atoms on the surface, in its bonds and beneath it. From the lowest, 200 more were tried on another learned potential. The lowest from a search that began on the surface as it was first made was a start and a candidate too. The lowest structures with other added elements were also tried here, first on a learned potential. The surface's own atoms could move, but none was added or lost. A structure didn't count if a molecule had come off (but for a hydride that hydrogen bonds hold), if two like added atoms had bonded, if one lay among the held atoms, or if it stood over 6 Å above the starting top. DFT calculated 21 of them and relaxed 14, with PET-MAD-S choosing the optimiser's steps. The lowest in this cell needn't be the real surface's form, nor one that it can reach.", "known_errors": "This surface's values haven't been checked against measurements. On elemental metals, r²SCAN+rVV10 overbound 14 measured adatoms by a mean 12% of their bonds (0.41 eV), and RPBE erred by 5%. Against nine measured enthalpies of reactions among main-group gases, the bare electronic energies were off by a mean 2% (0.16 eV) in r²SCAN+rVV10, 8% in RPBE, 5% in rev-vdW-DF2 and 2% in HSE06. Against four of tungsten's fluorides, which also lack spin–orbit coupling, r²SCAN+rVV10 overbound by a mean 7% (0.9 eV). Removal energies haven't been checked against measurements, and aren't etch rates. They can jump by several eV between coverages, with how well the hole heals. Of about 1,600 whose remaining atoms another calculation also reached, a fifth were over 10% lower with the rest in its lowest known form. RPBE's removal energies can be far below the others'. In one test each on Si, TiN and HfO₂, relaxing the slabs in RPBE at its own volume raised them by 1, 5 and 19% (up to 0.65 eV), which closed under a fifth of that difference. A second search, twice as hard and from another seed, ended over 0.05 eV a cell above or below the first in 3 of 78 plain overlayers, and in 33 of 76 rebuilt layers. Those 33 differed by a median 3% of the mean reaction energy (0.04 eV), and four by over 10%. On the same structures and one k-point, VASP differed from our DFT code by a mean 0.7% in both 173 reaction energies (0.01 eV) and 100 removal energies (0.03 eV). Lower structures can still have been missed. A rebuilt layer's shift of levels depends on the structure that its search ended in, which all the methods share. In 76 such layers a second search moved it by a mean 22% (0.24 eV) in r²SCAN+rVV10, and by up to 2 eV, with a change of sign. It moved 78 plain overlayers' shifts by a mean 4%, and seven of those by 0.05 to 0.5 eV.", "lowest_structure_in_r²SCAN+rVV10": "Back bonds broken in the cell: 3 (1 of them to the starting surface's bridging OH, NHₓ or F). Added atoms that lie beneath a neighbour, other than H on N, O or a halogen: 0. Still whole: 0 of the 4 HF. New bonds among the surface's own atoms: 1 Ga–O. Formed, and still on the surface: 1 H₂O (1 bonded to an atom of the surface).", "reaction_energies_eV (negative is downhill)": [{"reaction": "HF(g) → HF(surface, split or whole)", "mean_from_the_starting_surface": {"r²SCAN+rVV10": -1.48, "RPBE": -0.75, "rev-vdW-DF2": -1.25, "HSE06": -1.16}, "methods_on_its_sign": "they agree", "mean_from_2_to_4_in_the_cell": {"r²SCAN+rVV10": -1.39, "RPBE": -0.4, "rev-vdW-DF2": -1.12, "HSE06": -0.94}}], "taking_off_an_atom": {"about": "The energy to take one atom of the surface into the gas, alone or with ligands from within 5 Å. PET-MAD-S ranked up to 12 unlike atoms that have enough within that reach, mostly with only their own and the nearest others, and DFT relaxed what the easiest of those left behind. That had no further search, so each value is an upper bound on its reaction's energy in this cell. A lone atom was taken from a modified site. Bonds and moves are net changes, since a like atom can drop into the hole. Only these products were tried.", "from_this_surface": [{"leaves_as": "InF₃(g)", "its_unpaired_electrons_in_r²SCAN+rVV10": 0, "energy_eV": {"r²SCAN+rVV10": 5.02, "RPBE": 2.15, "rev-vdW-DF2": 3.99, "HSE06": 3.73}, "methods_on_the_sign": "they agree", "bonds_cut": {"In–O": 6, "In–F": 1, "Ga–F": 2, "Zn–F": 2}, "net_bonds_gained_by_the_rest": {"Ga–O": 1, "Zn–O": 1, "In–O": -1}, "its_ligands": "It had none of its 3 ligands, and took 3 from other atoms.", "atoms_tried": 1, "largest_move_of_the_rest_Å": 2.5}, {"leaves_as": "GaF₃(g)", "its_unpaired_electrons_in_r²SCAN+rVV10": 0, "energy_eV": {"r²SCAN+rVV10": 4.91, "RPBE": 2.34, "rev-vdW-DF2": 4.06, "HSE06": 3.76}, "methods_on_the_sign": "they agree", "bonds_cut": {"Ga–O": 4, "In–F": 1, "Ga–F": 3}, "net_bonds_gained_by_the_rest": {"Ga–O": 2}, "its_ligands": "It had none of its 3 ligands, and took 3 from other atoms.", "atoms_tried": 3, "largest_move_of_the_rest_Å": 1.75}, {"leaves_as": "ZnF₂(g)", "its_unpaired_electrons_in_r²SCAN+rVV10": 0, "energy_eV": {"r²SCAN+rVV10": 4.52, "RPBE": 1.89, "rev-vdW-DF2": 3.46, "HSE06": 3.46}, "methods_on_the_sign": "they agree", "bonds_cut": {"Zn–O": 4, "In–F": 1, "Ga–F": 1, "Zn–F": 1}, "net_bonds_gained_by_the_rest": {"Ga–O": 1, "In–O": -1}, "its_ligands": "It had 1 of its 2 ligands, and took 1 from other atoms.", "atoms_tried": 3, "largest_move_of_the_rest_Å": 1.36, "with_the_rest_in_its_lowest_known_form": {"about": "Another calculation reached a lower structure of the remaining atoms, by taking ZnF₂ off the surface with added HF (4 in the cell), in another structure of that surface. Getting there from this one may take several hops, which weren't calculated.", "energy_eV": {"r²SCAN+rVV10": 4.02, "RPBE": 1.25, "rev-vdW-DF2": 3.13, "HSE06": 2.78}}}, {"leaves_as": "H₂O(g)", "its_unpaired_electrons_in_r²SCAN+rVV10": 0, "energy_eV": {"r²SCAN+rVV10": 1.28, "RPBE": 0.68, "rev-vdW-DF2": 1.14, "HSE06": 1.07}, "methods_on_the_sign": "they agree", "bonds_cut": {"In–O": 1, "Ga–O": 1, "O–H": 1}, "net_bonds_gained_by_the_rest": {"Ga–O": 1, "In–F": 1}, "its_ligands": "It had 1 of its 2 ligands, and took 1 from other atoms.", "atoms_tried": 12, "largest_move_of_the_rest_Å": 2.59}]}, "the_modified_layer": {"about": "All in r²SCAN+rVV10, as means over each group. For the surface's own atoms, two numbers are the values before and after the modification. Bonds are judged by distance. A back bond joins two of the starting surface's atoms, other than H and terminal groups, and counts as broken once it's 25% longer or another atom has gone into it. ICOHP (more negative for a stronger covalent bond, and not a bond energy) and the bond order ICOBI come from our DFT code's own, still provisional projection, and compare only between bonds of the same elements. Bader's charges are left out where their basins are in doubt. Löwdin's depend on the projection, and show only trends.", "added_atoms": [{"atoms": "2 F, bonded to 1 Ga", "height_over_those_Å": 1.17, "Bader_charge_e": -0.78, "Löwdin_charge_e": -0.52, "F–Ga": {"length_Å": 1.831, "ICOHP_eV": -5.9, "ICOBI": 0.52}}, {"atoms": "1 F, bonded to 1 Ga and 1 In", "height_over_those_Å": 0.21, "Bader_charge_e": -0.8, "Löwdin_charge_e": -0.52, "F–In": {"length_Å": 2.141, "ICOHP_eV": -3.36, "ICOBI": 0.32}, "F–Ga": {"length_Å": 2.294, "ICOHP_eV": -1.9, "ICOBI": 0.17}}, {"atoms": "1 F, bonded to 2 Zn", "height_over_those_Å": 0.96, "Bader_charge_e": -0.78, "Löwdin_charge_e": -0.68, "F–Zn": {"length_Å": 2.025, "range_Å": [1.93, 2.12], "ICOHP_eV": -1.29, "ICOBI": 0.14}}, {"atoms": "4 H, bonded to 1 O", "height_over_those_Å": 0.34, "Bader_charge_e": 0.65, "Löwdin_charge_e": 0.39, "H–O": {"length_Å": 1.002, "ICOHP_eV": -8.92, "ICOBI": 0.68}}], "lowest_and_highest_added_atom_over_the_starting_top_Å": [-5.25, -0.15], "mean_distance_to_the_nearest_like_added_atom_Å": {"H": 3.61, "F": 4.44}, "the_surface's_atoms": [{"atoms": "3 Ga, bonded to 1 F of the added atoms", "rise_Å": 0.13, "Bader_charge_e": [1.93, 1.98], "change_of_Löwdin_charge_e": 0.03, "back_bonds_an_atom": {"before": 3.7, "kept": 3.3, "broken": 0.3}, "kept_back_bonds": {"to": "O", "length_Å": [1.859, 1.923], "ICOHP_eV": [-6.07, -5.49], "ICOBI": [0.648, 0.579]}}, {"atoms": "1 In, bonded to 1 F of the added atoms", "rise_Å": 0.28, "Bader_charge_e": [1.96, 2.02], "change_of_Löwdin_charge_e": 0.05, "back_bonds_an_atom": {"before": 5.0, "kept": 5.0}, "kept_back_bonds": {"to": "O", "length_Å": [2.137, 2.179], "ICOHP_eV": [-3.99, -3.62], "ICOBI": [0.464, 0.413]}}, {"atoms": "4 O, bonded to 1 H of the added atoms", "rise_Å": 0.13, "Bader_charge_e": [-1.28, -1.3], "change_of_Löwdin_charge_e": 0.1, "back_bonds_an_atom": {"before": 2.5, "kept": 2.0, "broken": 0.5}, "kept_back_bonds": {"to": "Ga, In, Zn", "length_Å": [1.988, 2.063], "ICOHP_eV": [-4.85, -3.79], "ICOBI": [0.559, 0.41]}}, {"atoms": "2 Zn, bonded to 1 F of the added atoms", "rise_Å": 0.18, "Bader_charge_e": [1.34, 1.36], "change_of_Löwdin_charge_e": 0.01, "back_bonds_an_atom": {"before": 4.5, "kept": 3.5, "broken": 1.0}, "kept_back_bonds": {"to": "O", "length_Å": [2.006, 2.002], "ICOHP_eV": [-1.69, -1.68], "ICOBI": [0.217, 0.217]}}], "broken_back_bonds_in_the_cell": 3}, "levels_eV": {"about": "The edges are the highest filled and lowest empty levels on the mesh, from the vacuum over the top face. The whole slab's are often states of its untreated back, so the upper half's take only levels with a third or more of their weight above about the starting slab's middle, and can jump by 1 eV or more as a level crosses that share. They are a thin slab's, which may be surface states, and aren't the bulk's ionisation energy or electron affinity.", "edges": {"r²SCAN+rVV10": {"before": {"whole_slab": [-6.23, -4.21], "upper_half": [-6.33, -4.21]}, "after": {"whole_slab": [-6.74, -4.7], "upper_half": [-7.0, -4.7]}}, "HSE06": {"before": {"whole_slab": [-6.98, -3.91], "upper_half": [-7.24, -3.91]}, "after": {"whole_slab": [-7.51, -4.42], "upper_half": [-7.9, -3.59]}}}, "rise_of_the_vacuum_level_over_the_held_atoms'_potential": {"r²SCAN+rVV10": 0.58, "RPBE": 0.57, "rev-vdW-DF2": 0.56, "HSE06": 0.61}}, "other_structures": {"others_that_r²SCAN+rVV10_relaxed_to_within_0.01_to_0.2_eV_a_cell": 6, "some_with_other_sites_or_bonds (which needn't be the next lowest)": [{"r²SCAN+rVV10_energy_above_this_one_eV_a_cell": 1.24, "added_atoms": "2 F bonded to 1 Ga; 2 F bonded to 1 H; 2 H bonded to 1 F; 2 H bonded to 1 O. Broken bonds of the surface's own: 0. New ones: 1."}]}, "structure": {"about": "Relaxed in r²SCAN+rVV10, in Cartesian Å, and without its 31 deepest atoms.", "cell": [[10.829, 0.0, 0.0], [0.318, 10.751, 0.0], [0.0, 0.0, 32.0]], "added": ["F 8.04 8.03 13.81", "F 1.83 9.02 12.86", "H 6.61 5.57 12.83", "H 4.92 9.06 12.47", "F 5.28 5.83 12.04", "F 5.44 0.69 10.65", "H 4.14 1.56 10.54", "H 6.35 10.23 8.70"], "others": ["H 9.13 9.80 13.79", "H 0.67 4.44 13.74", "H 6.74 9.13 13.41", "O 9.92 10.09 13.31", "H 3.59 4.44 13.03", "O 7.58 5.37 12.94", "H 9.81 3.06 12.87", "O 0.58 4.06 12.86", "O 6.26 9.74 12.81", "O 10.31 6.71 12.70", "H 3.42 0.65 12.67", "Zn 10.81 8.54 12.59", "O 8.96 2.68 12.57", "H 3.29 8.68 12.51", "O 2.50 0.81 12.46", "Ga 8.51 6.92 12.42", "O 3.66 3.75 12.36", "Zn 9.39 0.77 12.07", "O 4.14 8.60 12.00", "In 1.92 2.68 11.71", "Ga 8.06 4.03 11.69", "Ga 10.99 5.38 11.47", "Zn 1.76 10.37 11.22", "Ga 7.11 9.68 11.20", "O 0.28 1.31 11.19", "Ga 4.92 4.32 11.09", "O 6.49 3.34 11.05", "O 8.00 7.97 11.00", "O 9.23 5.18 10.82", "O 1.41 6.58 10.76", "O 8.04 0.23 10.76", "O 0.32 9.07 10.69", "H 1.10 7.51 10.62", "O 1.06 4.03 10.30", "O 3.47 2.16 10.13", "Zn 4.19 8.77 10.09", "O 6.08 9.02 9.74", "In 7.05 1.73 9.69", "O 4.30 4.78 9.48", "O 2.85 10.25 9.43", "In 10.56 2.13 9.39", "O 8.74 3.08 9.34", "Ga 7.22 7.59 9.22", "In 2.35 5.52 9.21", "O 7.14 5.74 9.19", "Ga 10.31 9.28 9.10", "O 3.34 7.48 8.91", "Ga 8.79 4.94 8.87", "Ga 2.79 1.19 8.71", "O 9.93 0.27 8.49", "O 8.82 8.32 8.34", "Zn 5.79 4.65 8.21", "O 10.41 5.45 8.18", "O 1.37 2.18 8.14", "O 6.56 0.11 8.11", "Zn 2.42 8.98 7.97", "O 6.47 2.80 7.96", "O 0.59 8.50 7.81", "O 6.29 7.77 7.38", "Zn 4.38 7.15 7.38", "O 2.18 5.18 7.18", "O 3.68 0.93 7.12", "In 0.57 3.85 6.89", "In 10.23 7.10 6.84", "In 7.68 9.35 6.78", "Zn 8.08 2.97 6.75", "O 9.91 2.41 6.73", "Ga 10.22 0.60 6.68", "O 8.09 4.94 6.62", "In 5.63 1.43 6.60", "O 4.99 5.46 6.58", "O 3.44 8.63 6.24", "O 0.99 0.13 5.88", "O 9.25 10.39 5.79"]}, "run_times": ["r²SCAN+rVV10 relaxation of the starting surface in our DFT code, with other functionals' single points, 2 runs (105 atoms): 732 to 1,729 s each on 16 vCPUs (AMD EPYC, Intel Xeon).", "r²SCAN+rVV10 relaxations of a gas in our DFT code, with other functionals' single points, 5 runs (2 to 4 atoms): 88 to 1,851 s each on 8 vCPUs (AMD EPYC, Intel Xeon).", "r²SCAN+rVV10 relaxations with the treatment undone, in our DFT code (105 atoms): 274 s on 16 vCPUs (Intel Xeon).", "HSE06 single points in our DFT code, from r²SCAN+rVV10's states, 2 runs (105 to 109 atoms): 1,409 to 7,744 s each on 32 vCPUs (AMD EPYC 9755, Intel Xeon).", "basin hopping on the learned potentials PET-MAD-XS and PET-MAD-S (1.6), 2 runs (113 atoms): 2,032 to 2,536 s each on 16 vCPUs (AMD EPYC).", "random changes to structures, with no calculation: 9 s on 4 vCPUs (AMD EPYC).", "relaxations with a learned potential, and not DFT, 2 runs (113 atoms): 1 to 26 s each on one shared H100.", "r²SCAN+rVV10 relaxations of a coverage's candidates in our DFT code, with other functionals' single points (113 atoms): 7,216 s on 16 vCPUs (Intel Xeon).", "r²SCAN+rVV10 relaxations of the surfaces that products leave behind, in our DFT code, with other functionals' single points, 2 runs (110 atoms): 1,856 to 1,902 s each on 16 vCPUs (AMD EPYC, Intel Xeon 6975P-C)."]}